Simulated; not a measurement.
{"formula": "Pr4NS3Cl3", "space_group": "P6_3mc", "property": "phonon spectrum", "method": {"name": "harmonic phonons by finite displacements in r²SCAN", "program": "Our DFT code for the forces and phonopy 4.13 for the interpolation, with our own scripts for the force constants and sums", "known_error": "In our tests of r²SCAN on insulators without moments, the highest optical frequency at Γ, without any longitudinal shift, was typically 1.3% from the measured one (91 crystals) and the entropy at 298 K 1.2% (62), with nine in ten within about 6 and 4%, but one soft polar mode was 30% too low."}, "notes": ["The force constants are from frozen waves at 4 distinct wavevectors, on a superlattice that is at least 13 Å across.", "The LO–TO splitting is from Born charges and ε∞ found by perturbation theory in our DFT code with r²SCAN.", "The optical frequencies at Γ are without the shift of the longitudinal modes.", "The sums over the modes are given whether or not the crystal survives to each temperature, and leave out anharmonicity and thermal expansion.", "The sums also lack the part of the 4f electrons that are held in the core.", "An instability between the calculated wavevectors could be missed, as could a weak one to a uniform strain.", "The Debye temperature is that of a Debye spectrum with the same mean frequency, and can lie far from the usual one, which rests on the sound waves.", "The dispersion's lines are in the reciprocal axes of the conventional cell, and run from Γ up to the wave that doubles the primitive cell. A point with * is interpolated, which is least sure for the lowest branches, and can make a real mode imaginary. At ζ = 0 the longitudinal modes have their shift for that direction.", "Our tests of these vibrations against measurement had no crystal with a partly filled 4f shell in the core.", "The remaining notes are on the crystal's structure and ground state.", "Pr is calculated as trivalent, with its 4f electrons held in the core, so their moment and levels are left out. Its PAW file is pslibrary's, regenerated with an added f projector that was set by agreement with VASP.", "The gap in r²SCAN is usually too narrow, but the 4f levels that are left out, above all Pr's and Tb's, can really lie inside a wide gap, and make the real one narrower still."], "structure": {"cell": {"a": 9.407, "c": 6.938}, "sites": [["Pr", "2b", "1/3", "2/3", 0], ["Pr", "6c", 0.2014, 0.7986, 0.4639], ["N", "2b", "1/3", "2/3", 0.3438], ["S", "6c", 0.4682, 0.5318, 0.743], ["Cl", "6c", 0.1312, 0.8688, 0.0729]], "relaxed_in": "r²SCAN", "starting_structure": "a measured one from the Crystallography Open Database"}, "values": {"has_imaginary_modes": false, "highest_frequency_cm-1": 541, "optical_frequencies_at_gamma_cm-1": [34, 34, 60, 69, 71, 71, 76, 81, 81, 86, 86, 88, 88, 90, 90, 101, 101, 110, 112, 128, 128, 131, 131, 139, 143, 159, 161, 161, 164, 164, 167, 170, 178, 188, 188, 190, 191, 191, 194, 203, 203, 210, 215, 215, 218, 218, 226, 234, 234, 234, 244, 244, 247, 266, 266, 272, 278, 464, 465, 505, 505, 510, 510], "highest_longitudinal_frequency_at_gamma_cm-1": 541, "frequencies_at_zone_boundary_cm-1": {"M": [23, 30, 32, 39, 57, 59, 61, 69, 71, 76, 78, 84, 85, 87, 89, 90, 92, 99, 99, 104, 114, 116, 119, 123, 130, 131, 147, 154, 156, 158, 162, 165, 170, 170, 176, 181, 184, 185, 186, 190, 194, 196, 201, 203, 207, 208, 215, 217, 223, 233, 236, 238, 242, 247, 247, 265, 269, 272, 277, 277, 463, 463, 498, 513, 518, 538], "L": [29, 29, 36, 36, 62, 62, 68, 68, 72, 72, 82, 82, 84, 84, 94, 94, 106, 106, 110, 110, 114, 114, 118, 118, 119, 119, 135, 135, 161, 161, 166, 166, 171, 171, 174, 174, 187, 187, 187, 187, 204, 204, 208, 208, 210, 210, 218, 218, 225, 225, 231, 231, 240, 240, 249, 249, 251, 251, 293, 293, 479, 479, 507, 507, 520, 520], "A": [32, 32, 32, 32, 58, 58, 58, 58, 67, 67, 81, 81, 81, 81, 88, 88, 101, 101, 101, 101, 113, 113, 125, 125, 136, 136, 136, 136, 152, 152, 164, 164, 164, 164, 180, 180, 191, 191, 191, 191, 203, 203, 212, 212, 212, 212, 228, 228, 229, 229, 229, 229, 232, 232, 251, 251, 251, 251, 293, 293, 493, 493, 507, 507, 507, 507]}, "dispersion_cm-1": {"(ζ, 0, 0)": {"ζ = 0": [0, 0, 0, 34, 34, 60, 69, 71, 72, 76, 81, 81, 86, 88, 88, 88, 91, 91, 101, 103, 110, 112, 128, 128, 131, 133, 139, 143, 159, 161, 161, 164, 164, 167, 170, 178, 188, 190, 191, 191, 194, 203, 203, 208, 210, 215, 218, 218, 226, 233, 234, 234, 244, 244, 247, 266, 267, 272, 274, 278, 464, 465, 505, 510, 510, 541], "ζ = 1/4*": [19, 19, 33, 38, 44, 59, 62, 70, 72, 73, 81, 83, 84, 85, 89, 91, 93, 97, 98, 102, 112, 113, 124, 126, 130, 132, 146, 151, 155, 159, 160, 163, 165, 172, 176, 176, 185, 187, 191, 194, 195, 198, 202, 204, 209, 212, 217, 219, 221, 234, 236, 236, 244, 245, 246, 266, 268, 272, 275, 278, 463, 464, 501, 512, 515, 539], "ζ = 1/2": [23, 30, 32, 39, 57, 59, 61, 69, 71, 76, 78, 84, 85, 87, 89, 90, 92, 99, 99, 104, 114, 116, 119, 123, 130, 131, 147, 154, 156, 158, 162, 165, 170, 170, 176, 181, 184, 185, 186, 190, 194, 196, 201, 203, 207, 208, 215, 217, 223, 233, 236, 238, 242, 247, 247, 265, 269, 272, 277, 277, 463, 463, 498, 513, 518, 538]}, "(ζ, ζ, 0)": {"ζ = 0": [0, 0, 0, 34, 34, 60, 69, 71, 72, 76, 81, 81, 86, 88, 88, 88, 91, 91, 101, 103, 110, 112, 128, 128, 131, 133, 139, 143, 159, 161, 161, 164, 164, 167, 170, 178, 188, 190, 191, 191, 194, 203, 203, 208, 210, 215, 218, 218, 226, 233, 234, 234, 244, 244, 247, 266, 267, 272, 274, 278, 464, 465, 505, 510, 510, 541], "ζ = 1/3*": [31, 34, 34, 43, 54, 54, 64, 64, 70, 80, 80, 81, 85, 85, 88, 88, 89, 102, 102, 102, 114, 115, 120, 120, 132, 135, 149, 149, 157, 157, 164, 171, 171, 176, 177, 177, 182, 182, 192, 193, 193, 194, 195, 195, 205, 211, 220, 220, 220, 232, 237, 237, 243, 243, 250, 265, 271, 271, 276, 276, 463, 463, 500, 515, 515, 537], "ζ = 1/2": [23, 30, 32, 39, 57, 59, 61, 69, 71, 76, 78, 84, 85, 87, 89, 90, 92, 99, 99, 104, 114, 116, 119, 123, 130, 131, 147, 154, 156, 158, 162, 165, 170, 170, 176, 181, 184, 185, 186, 190, 194, 196, 201, 203, 207, 208, 215, 217, 223, 233, 236, 238, 242, 247, 247, 265, 269, 272, 277, 277, 463, 463, 498, 513, 518, 538]}, "(0, 0, ζ)": {"ζ = 0": [0, 0, 0, 34, 34, 60, 69, 71, 71, 76, 81, 81, 86, 86, 88, 88, 91, 91, 101, 101, 110, 121, 128, 128, 131, 131, 139, 143, 159, 161, 161, 164, 164, 167, 176, 178, 188, 188, 190, 191, 191, 203, 203, 209, 215, 215, 218, 218, 226, 234, 234, 234, 244, 244, 245, 267, 267, 272, 278, 279, 464, 505, 505, 510, 510, 514], "ζ = 1/4*": [21, 21, 35, 35, 56, 61, 61, 62, 71, 71, 73, 74, 81, 81, 86, 86, 94, 94, 106, 106, 112, 118, 133, 133, 133, 133, 135, 143, 148, 161, 161, 163, 164, 164, 176, 179, 189, 189, 193, 193, 194, 206, 206, 209, 215, 215, 222, 222, 228, 233, 233, 234, 234, 245, 245, 246, 262, 262, 285, 292, 474, 505, 505, 509, 509, 509], "ζ = 1/2": [32, 32, 32, 32, 58, 58, 58, 58, 67, 67, 81, 81, 81, 81, 88, 88, 101, 101, 101, 101, 113, 113, 125, 125, 136, 136, 136, 136, 152, 152, 164, 164, 164, 164, 180, 180, 191, 191, 191, 191, 203, 203, 212, 212, 212, 212, 228, 228, 229, 229, 229, 229, 232, 232, 251, 251, 251, 251, 293, 293, 493, 493, 507, 507, 507, 507]}}, "density_of_states": {"bin_width_cm-1": 40, "percent_of_modes": [5, 11, 18, 11, 18, 18, 8, 3, 0, 0, 0, 2, 5, 1]}, "mean_frequency_cm-1": 185, "mean_frequency_by_element_cm-1": {"Pr": 113, "N": 478, "S": 214, "Cl": 153}, "debye_temperature_of_the_mean_frequency_K": 355, "widest_gap_cm-1": 169, "branch_groups": [{"branches": 60, "range_cm-1": [0, 294], "kinetic_energy_percent": {"Pr": 40, "Cl": 30, "S": 30}}, {"branches": 6, "range_cm-1": [463, 541], "kinetic_energy_percent": {"N": 93}}], "zero_point_energy_meV_per_atom": 34.4, "vibrational_free_energy_meV_per_atom": {"50 K": 34, "100 K": 29, "200 K": 9, "298 K": -21, "600 K": -157, "1000 K": -395}, "vibrational_entropy_J_per_K_mol_atoms": {"50 K": 4.6, "100 K": 12.5, "200 K": 25.3, "298 K": 34.1, "600 K": 50.7, "1000 K": 63.3}, "isochoric_heat_capacity_J_per_K_mol_atoms": {"50 K": 7.7, "100 K": 15.2, "200 K": 21.0, "298 K": 22.9, "600 K": 24.4, "1000 K": 24.7}, "isochoric_specific_heat_at_298_K_J_per_g_K": 0.323, "mean_on_site_force_constant_N_per_m": {"Pr": 144, "N": 195, "S": 94, "Cl": 56}, "rms_displacement_along_one_axis_at_298_K_Å": {"Pr": 0.11, "N": 0.089, "S": 0.116, "Cl": 0.131}, "rms_displacement_along_one_axis_at_0_K_Å": {"Pr": 0.039, "N": 0.055, "S": 0.055, "Cl": 0.061}, "rms_displacement_by_axis_at_298_K_Å": {"Pr": {"c": 0.102, "perpendicular to c": 0.114}, "N": {"c": 0.089, "perpendicular to c": 0.089}, "S": {"c": 0.11, "perpendicular to c": 0.118}, "Cl": {"c": 0.134, "perpendicular to c": 0.129}}}, "ground_state": {"method": "r²SCAN", "program": "our DFT code", "energy_above_hull_meV_per_atom": 0, "magnetic_order_without_4f_moments": "none"}, "notes_on_the_results": {"notes": ["The zone's boundary is listed only where a wave doubles the cell. The softest mode there has 78% of its kinetic energy on Pr and 17% on S, and moves the atoms mostly perpendicular to c. Pr moves furthest."]}, "run_times": {"this_property": ["Our DFT code, r²SCAN single point (22 atoms, 48 k-points): 27 s on 4 vCPUs (AMD EPYC).", "Our DFT code, r²SCAN single point, 62 runs: from 18 s (22 atoms, 48 k-points) to 66 s (44 atoms, 24 k-points) on 16 vCPUs (AMD EPYC), summing to 47 min.", "Our DFT code, r²SCAN DFPT permittivity and Born charges with their ground state (22 atoms, 36 k-points, 6×6×6 k-mesh for the field's response in a reduced basis): 4.9 min on 16 vCPUs (AMD EPYC).", "phonopy, phonon spectrum and thermal properties from given force constants (22 atoms): 7 s on 4 vCPUs (Intel Xeon).", "phonopy, phonon density of states from given force constants (22 atoms): 2 s on 4 vCPUs (AMD EPYC).", "phonopy, phonon dispersion from given force constants (22 atoms): 2 s on 4 vCPUs (Intel Xeon).", "Together these used 14 vCPU-hours."]}}